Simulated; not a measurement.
{"formula": "MgZn7Se8", "space_group": "F-43m", "property": "a dopant's or impurity's charge states, levels and formation energy", "of": {"defect": "Si on Se's site", "site": ["Se", "16e", 0.6251, 0.6251, 0.6251]}, "series": ["Guests on Se's site in MgZn7Se8 (F-43m)", "Si on Se's site in different crystals"], "results": {"r²SCAN": {"method": {"name": "r²SCAN supercell at one k-point, searched from several starting structures in PBEsol, corrected for its size, and set against HSE06's band edges, with the energies of the states that are stable or nearly so from a larger supercell of 128 atoms", "program": "VASP 6.6.1 for the supercells and the alignment of the band edges, and our DFT code for the host's permittivities, gap in HSE06 and competing phases, with our own scripts for the search, the relaxations and the size correction", "known_error": "As it's run here, against 16 measured levels of s and p elements on a site (12 in Si or Ge), this method was 0.09 eV off on average, or 7% of the gap (34% at worst), where guessing mid-gap is 31% off. That passed our mark. It gave no value for 2 more. The tests of the method as it's run here weren't blind: the calculation, and our rules for which values count, were refined after results on those cases had been seen, though nothing was fitted to them. Localised holes have come out as much as 0.8 eV too deep, which for Zn in Ga₂O₃ was 108% of the measured depth. Formation energies were checked only for 8 interstitial 3d metals in Si, and were 0.43 eV (16%) from measured ones on average, and mostly too low.", "formation_energies": "They are VASP's, all raised by 0.05 eV, which is our DFT code's difference from it on single points at a charge of −2, each with its own elements. That is because VASP's PAW files here are lighter."}, "values": {"host_band_gap_in_HSE06_eV": 2.5, "stable_charges": [4, 2, 0, -1, -2], "further_charges_may_be_stable": true, "transition_levels": [{"charges": "+4/+2", "above_valence_band_eV": 0.29, "below_conduction_band_eV": 2.21}, {"charges": "+2/0", "above_valence_band_eV": 0.61, "below_conduction_band_eV": 1.88}, {"charges": "0/-1", "above_valence_band_eV": null, "below_conduction_band_eV": null}, {"charges": "-1/-2", "rests_on": "the carrier's orbital in the distorted cell without it, which avoids self-interaction", "above_valence_band_eV": 2.0, "below_conduction_band_eV": 0.49, "kind": "hole localised at the defect"}], "formation_energy_with_fermi_level_at_valence_band_top_eV": {"+4": 0.88, "+3": 1.23, "+2": 1.46, "+1": 2.13, "0": 2.69, "-1": 3.87, "-2": 5.88}, "formation_energy_with_fermi_level_in_mid_gap_eV": 2.62, "growth_for_these_energies": {"favours_the_defect": "most", "chemical_potentials_from_elements_at_0_K_eV": {"Si": 0.0, "Se": -1.7}, "in_equilibrium_with": ["the phases into which the crystal would decompose, in its place", "elemental Si", "elemental Zn", "solid ZnSe from the Materials Project"]}, "unpaired_electrons": {"+4": 0, "+2": 0, "0": 2, "-1": 1, "-2": 0}, "capture_of_a_carrier": {"charge_before": 2, "captures": "electron", "zero_phonon_line_eV": 1.83, "relaxation_energy_eV": 1.71, "classical_barrier_to_nonradiative_capture_eV": 0.0, "emission_peak_if_radiative_eV": null, "emission_width_at_300_K_eV": null}}, "bader_charges": {"method": "Bader's partition of r²SCAN's density in our DFT code, on VASP's structures and spins, in units of e. They are usually much smaller than formal charges.", "by_the_cell's_charge": {"+4": {"guest": 0.92, "atom_that_it_replaces": -0.84, "nearest_neighbours": [{"element": "Zn", "count": 1, "mean_charge": 0.82, "in_the_perfect_crystal": 0.84}, {"element": "Se", "count": 3, "mean_charge": -0.97, "in_the_perfect_crystal": -0.97}]}, "+2": {"guest": 0.49, "atom_that_it_replaces": -0.84, "nearest_neighbours": [{"element": "Zn", "count": 2, "mean_charge": 0.63, "in_the_perfect_crystal": 0.84}, {"element": "Se", "count": 2, "mean_charge": -0.87, "in_the_perfect_crystal": -0.84}]}, "0": {"guest": -0.24, "atom_that_it_replaces": -0.84, "nearest_neighbours": [{"element": "Zn", "count": 4, "mean_charge": 0.65, "in_the_perfect_crystal": 0.84}]}, "−2": {"guest": -0.2, "atom_that_it_replaces": -0.84, "nearest_neighbours": [{"element": "Zn", "count": 4, "mean_charge": 0.48, "in_the_perfect_crystal": 0.84}]}}}, "second_code": {"method": "Our DFT code repeated the stable states in r²SCAN as single points on VASP's structures and spins, with its own PAW files and its own energies of the elements. It then searched each for a lower electronic state, with the spin free and the atoms held. The structures, the band edges, any change in a larger supercell and any hydrogen-like estimate are taken from the first calculation, so those aren't checked. For a localised carrier only the closed shell at its structure was repeated, since its energy is taken from that.", "levels_above_valence_band": {"(+4/+2)": {"VASP_eV": 0.29, "dft_eV": 0.31, "difference_as_percent_of_the_gap": 0.7}, "(+2/0)": {"VASP_eV": 0.61, "dft_eV": 0.63, "difference_as_percent_of_the_gap": 0.6}, "(−1/−2)": {"VASP_eV": 2.0, "dft_eV": 1.99, "difference_as_percent_of_the_gap": -0.6}}, "formation_energy_from_the_elements_in_mid_gap": {"VASP_eV": 4.28, "dft_eV": 4.33, "difference_as_percent": 1.1}, "search_by_charge": {"+4": "It found no state more than 0.05 eV lower.", "+2": "It found no state more than 0.05 eV lower.", "0": "It found no state more than 0.05 eV lower.", "−2": "It found no state more than 0.05 eV lower."}}, "g0w0": {"method": "Our DFT code ran G₀W₀ from r²SCAN, without spin–orbit coupling, on the host's own cell, with a k-mesh of 2×2×2, and on the defect's closed shells, with the supercell's 64 sites and one k-point. A closed shell's quasiparticle gives the level with the atoms held, and our own code corrects that for the cell's size, taking its charge as a point. VASP's energy of the relaxation that follows is added where an electron leaves, and subtracted where one arrives. A level that takes several electrons at once is the mean of its steps. These levels weren't converged in the cell's size or checked against measurements, and a d or f level can depend strongly on the functional from which G₀W₀ starts.", "host's_gap_eV": 2.88, "levels": {"(+4/+2)": {"r²SCAN's_level_as_percent_of_HSE06's_gap": 12, "G₀W₀'s_level_above_its_valence_band_eV": 0.46, "as_percent_of_its_gap": 16, "steps": [{"from_charge": 4, "to_charge": 3, "G₀W₀'s_level_with_the_atoms_held_eV": 1.65, "r²SCAN's_relaxation_energy_eV": 0.86, "change_in_a_larger_supercell_eV": -0.18}, {"from_charge": 2, "to_charge": 3, "G₀W₀'s_level_with_the_atoms_held_eV": -0.21, "r²SCAN's_relaxation_energy_eV": 0.5, "change_in_a_larger_supercell_eV": 0.01}]}}}}, "HSE06": {"method": {"name": "HSE06 supercell at one k-point, with the atoms relaxed from where r²SCAN left them after a search in PBEsol, and also from where the other hybrid did, and corrected for its size, with r²SCAN's changes of energy in a larger supercell of 128 atoms", "program": "Our DFT code, after the semilocal runs in VASP 6.6.1, with our own scripts for the search, the relaxations and the size correction", "known_error": "As it's run here, against 18 measured levels of s and p elements on a site (13 in Si or Ge), this method was 0.08 eV off on average, or 9% of the gap (36% at worst), and mostly too high, where guessing mid-gap is 32% off. That passed our mark. The tests of the method as it's run here weren't blind: the calculation, and our rules for which values count, were refined after results on those cases had been seen, though nothing was fitted to them. It usually binds a localised hole less deeply than the study in r²SCAN does."}, "values": {"host_band_gap_eV": 2.5, "stable_charges": [4, 2, 0, -1, -2], "further_charges_may_be_stable": true, "transition_levels": [{"charges": "+4/+2", "above_valence_band_eV": 0.37, "below_conduction_band_eV": 2.13}, {"charges": "+2/0", "above_valence_band_eV": 0.79, "below_conduction_band_eV": 1.71}, {"charges": "0/-1", "above_valence_band_eV": 1.23, "below_conduction_band_eV": 1.26}, {"charges": "-1/-2", "above_valence_band_eV": 2.05, "below_conduction_band_eV": 0.44}], "capture_of_a_carrier": {"charge_before": 0, "captures": "electron", "zero_phonon_line_eV": 1.26, "relaxation_energy_eV": 0.45, "mean_phonon_energy_meV": 26, "huang_rhys_factor": 17.3, "classical_barrier_to_nonradiative_capture_eV": 0.37, "emission_peak_if_radiative_eV": 0.81, "emission_width_at_300_K_eV": 0.37}}}, "DD-RSH-CAM": {"method": {"name": "DD-RSH-CAM supercell at one k-point, with the atoms relaxed from where r²SCAN left them after a search in PBEsol, and corrected for its size, with r²SCAN's changes of energy in a larger supercell of 128 atoms", "program": "Our DFT code, after the semilocal runs in VASP 6.6.1, with our own scripts for the search, the relaxations and the size correction", "known_error": "As it's run here, against 16 measured levels of s and p elements on a site (13 in Si or Ge), this method was 0.10 eV off on average, or 10% of the gap (42% at worst), and mostly too high, where guessing mid-gap is 31% off. That passed our mark. It gave no value for 2 more. The tests of the method as it's run here weren't blind: the calculation, and our rules for which values count, were refined after results on those cases had been seen, though nothing was fitted to them. Localised holes have come out over 1 eV too deep, which for Li in MgO is over 150% of the measured depth."}, "values": {"host_band_gap_eV": 3.2, "stable_charges": [4, 2, 0, -1, -2], "further_charges_may_be_stable": true, "transition_levels": [{"charges": "+4/+2", "above_valence_band_eV": 0.73, "below_conduction_band_eV": 2.47}, {"charges": "+2/0", "above_valence_band_eV": 1.11, "below_conduction_band_eV": 2.09}, {"charges": "0/-1", "above_valence_band_eV": 1.65, "below_conduction_band_eV": 1.55}, {"charges": "-1/-2", "above_valence_band_eV": 2.51, "below_conduction_band_eV": 0.69}], "capture_of_a_carrier": {"charge_before": -1, "captures": "hole", "zero_phonon_line_eV": 1.65, "relaxation_energy_eV": 0.42, "mean_phonon_energy_meV": 25, "huang_rhys_factor": 16.8, "classical_barrier_to_nonradiative_capture_eV": 0.88, "emission_peak_if_radiative_eV": 1.22, "emission_width_at_300_K_eV": 0.36}}}}, "formation_energy_from_the_elements_in_mid_gap": {"about": "The guest comes from its element at 0 K, and any atom that it replaces returns to its own, so no compound limits their chemical potentials. The Fermi level is in the middle of HSE06's gap, and each method has its own lowest charge there. The elements have r²SCAN's structures and magnetic orders in each method, but for weak moments and moves worth under 0.05 eV, and any change that r²SCAN found in a larger supercell is added in each. Unless it's noted otherwise, the r²SCAN and rev-vdW-DF2 values are VASP's, shifted by our DFT code's difference from it on single points in r²SCAN. The HSE06 value comes from the same code and supercells as its levels, with no dispersion forces. The rev-vdW-DF2 value comes from single points in VASP on r²SCAN's structures and spins, at each charge within 0.5 eV of the lowest in r²SCAN. HSE06's and rev-vdW-DF2's formation energies haven't been checked against measurements.", "r²SCAN": {"program": "VASP, shifted towards our DFT code", "charge": -1, "energy_eV": 4.33}, "HSE06": {"program": "our DFT code", "charge": -1, "energy_eV": 4.61, "by_charge_with_fermi_level_at_valence_band_top_eV": {"+4": 2.31, "+2": 3.05, "0": 4.62, "−1": 5.86, "−2": 7.91}}, "rev-vdW-DF2": {"no_value": "In r²SCAN the state in mid-gap has a localised carrier that this functional isn't expected to hold, so it wasn't run."}, "agreement": {"on_the_sign": "they agree", "spread_eV": 0.28, "spread_as_percent_of_the_mean_size": 6}}, "explaining_quantities": {"about": "These are for the first supercell, and the charges that came out stable, except those whose energy is only an estimate. Each functional relaxes from the last one's structure, and stops once it's predicted to gain under 8 meV more (16 in r²SCAN, after its first step), so distances may be a few hundredths of an Å off its own minimum, or still the last one's. One k-point can split bonds that should be equal, by as much as 6% for a soft centre in a narrow gap, and so a splitting of that size doesn't show a real distortion. A guest's move off its site may be false too. Orbitals are Kohn–Sham ones at the supercell's one k-point, which misses the band edges, and count from that functional's own valence-band top with no correction for the cell's charge, so they aren't transition levels. The nearest atoms needn't all be bonded.", "host_band_edges_on_r²SCAN's_structure_with_the_mean_potentials_aligned": {"r²SCAN": {"valence_band_top_eV": 0.0, "conduction_band_bottom_eV": 1.95}, "HSE06": {"valence_band_top_eV": -0.34, "conduction_band_bottom_eV": 2.16}}, "host_static_permittivity_in_r²SCAN_principal_values": [9.2, 9.2, 9.2], "r²SCAN": {"moments_and_shares": "within VASP's atomic spheres", "nearest_atoms_of_the_replaced_atom_Å": {"Zn": [2.47, 2.47, 2.47, 2.47]}, "by_charge": {"+4": {"nearest_atoms_Å": {"Se": [2.44, 2.44, 2.5], "Zn": [2.73]}, "guest_off_its_site_Å": 2.07, "largest_move_of_a_host_atom_Å": 0.6, "the_cell's_moment_μB": 0, "highest_filled_orbital": {"eV": -0.28, "percent_on_the_guest": 0}, "lowest_empty_orbital": {"eV": 1.91, "percent_on_the_guest": 25}}, "+2": {"nearest_atoms_Å": {"Zn": [2.3, 2.42], "Se": [2.43, 2.58]}, "guest_off_its_site_Å": 1.48, "largest_move_of_a_host_atom_Å": 0.78, "the_cell's_moment_μB": 0, "highest_filled_orbital": {"eV": 0.3, "percent_on_the_guest": 21}, "lowest_empty_orbital": {"eV": 2.29, "percent_on_the_guest": 27}}, "0": {"nearest_atoms_Å": {"Zn": [2.34, 2.49, 2.49, 2.49]}, "guest_off_its_site_Å": 0.09, "largest_move_of_a_host_atom_Å": 0.09, "the_cell's_moment_μB": 2, "moment_on_the_guest_μB": 0.35, "highest_filled_orbital": {"eV": 0.22, "percent_on_the_guest": 17}, "lowest_empty_orbital": {"eV": 1.07, "percent_on_the_guest": 25}}, "-1": {"nearest_atoms_Å": {"Zn": [2.32, 2.33, 2.35, 2.45]}, "guest_off_its_site_Å": 0.07, "largest_move_of_a_host_atom_Å": 0.22, "percent_of_the_trapped_carrier_on_the_guest": 25}, "-2": {"nearest_atoms_Å": {"Zn": [2.29, 2.29, 2.29, 2.29]}, "guest_off_its_site_Å": 0.02, "largest_move_of_a_host_atom_Å": 0.19, "the_cell's_moment_μB": 0, "highest_filled_orbital": {"eV": 0.99, "percent_on_the_guest": 21}, "lowest_empty_orbital": {"eV": 2.97, "percent_on_the_guest": 1}}}}, "HSE06": {"moments_and_shares": "Hirshfeld's and Voronoi's, in our DFT code", "nearest_atoms_of_the_replaced_atom_Å": {"Zn": [2.47, 2.47, 2.47, 2.47]}, "by_charge": {"+4": {"nearest_atoms_Å": {"Se": [2.41, 2.41, 2.47], "Zn": [2.73]}, "guest_off_its_site_Å": 2.08, "largest_move_of_a_host_atom_Å": 0.58, "the_cell's_moment_μB": 0, "highest_filled_orbital": {"eV": -0.3, "percent_on_the_guest": 3}, "lowest_empty_orbital": {"eV": 2.5, "percent_on_the_guest": 20}}, "+2": {"nearest_atoms_Å": {"Zn": [2.32, 2.43], "Se": [2.41, 2.53]}, "guest_off_its_site_Å": 1.52, "largest_move_of_a_host_atom_Å": 0.79, "the_cell's_moment_μB": 0, "highest_filled_orbital": {"eV": 0.42, "percent_on_the_guest": 29}, "lowest_empty_orbital": {"eV": 2.98, "percent_on_the_guest": 27}}, "0": {"nearest_atoms_Å": {"Zn": [2.35, 2.52, 2.53, 2.53]}, "guest_off_its_site_Å": 0.11, "largest_move_of_a_host_atom_Å": 0.1, "the_cell's_moment_μB": 2, "moment_on_the_guest_μB": 0.83, "highest_filled_orbital": {"eV": 0.38, "percent_on_the_guest": 35}, "lowest_empty_orbital": {"eV": 1.67, "percent_on_the_guest": 36}}, "-1": {"nearest_atoms_Å": {"Zn": [2.34, 2.36, 2.36, 2.48]}, "guest_off_its_site_Å": 0.08, "largest_move_of_a_host_atom_Å": 0.2, "the_cell's_moment_μB": 1, "moment_on_the_guest_μB": 0.4, "highest_filled_orbital": {"eV": 0.81, "percent_on_the_guest": 31}, "lowest_empty_orbital": {"eV": 1.95, "percent_on_the_guest": 34}}, "-2": {"nearest_atoms_Å": {"Zn": [2.31, 2.31, 2.31, 2.31]}, "guest_off_its_site_Å": 0.03, "largest_move_of_a_host_atom_Å": 0.18, "the_cell's_moment_μB": 0, "highest_filled_orbital": {"eV": 1.16, "percent_on_the_guest": 30}, "lowest_empty_orbital": {"eV": 3.55, "percent_on_the_guest": 1}}}}, "DD-RSH-CAM": {"moments_and_shares": "Hirshfeld's and Voronoi's, in our DFT code", "nearest_atoms_of_the_replaced_atom_Å": {"Zn": [2.47, 2.47, 2.47, 2.47]}, "by_charge": {"+4": {"nearest_atoms_Å": {"Se": [2.4, 2.4, 2.46], "Zn": [2.74]}, "guest_off_its_site_Å": 2.1, "largest_move_of_a_host_atom_Å": 0.56, "the_cell's_moment_μB": 0, "highest_filled_orbital": {"eV": -0.31, "percent_on_the_guest": 4}, "lowest_empty_orbital": {"eV": 2.98, "percent_on_the_guest": 20}}, "+2": {"nearest_atoms_Å": {"Zn": [2.35, 2.46], "Se": [2.41, 2.51]}, "guest_off_its_site_Å": 1.52, "largest_move_of_a_host_atom_Å": 0.76, "the_cell's_moment_μB": 0, "highest_filled_orbital": {"eV": 0.62, "percent_on_the_guest": 32}, "lowest_empty_orbital": {"eV": 3.52, "percent_on_the_guest": 27}}, "0": {"nearest_atoms_Å": {"Zn": [2.38, 2.54, 2.55, 2.55]}, "guest_off_its_site_Å": 0.12, "largest_move_of_a_host_atom_Å": 0.11, "the_cell's_moment_μB": 2, "moment_on_the_guest_μB": 0.89, "highest_filled_orbital": {"eV": 0.59, "percent_on_the_guest": 38}, "lowest_empty_orbital": {"eV": 2.29, "percent_on_the_guest": 39}}, "-1": {"nearest_atoms_Å": {"Zn": [2.36, 2.38, 2.38, 2.49]}, "guest_off_its_site_Å": 0.09, "largest_move_of_a_host_atom_Å": 0.2, "the_cell's_moment_μB": 1, "moment_on_the_guest_μB": 0.42, "highest_filled_orbital": {"eV": 1.02, "percent_on_the_guest": 34}, "lowest_empty_orbital": {"eV": 2.6, "percent_on_the_guest": 36}}, "-2": {"nearest_atoms_Å": {"Zn": [2.32, 2.32, 2.33, 2.33]}, "guest_off_its_site_Å": 0.02, "largest_move_of_a_host_atom_Å": 0.16, "the_cell's_moment_μB": 0, "highest_filled_orbital": {"eV": 1.41, "percent_on_the_guest": 33}, "lowest_empty_orbital": {"eV": 4.24, "percent_on_the_guest": 1}}}}}, "structure": {"host": {"relaxed_in": "r²SCAN", "relaxed_by": "our DFT code", "cell": {"a": 11.404}, "sites": [["Mg", "4a", 0, 0, 0], ["Zn", "4b", 0.5, 0.5, 0.5], ["Zn", "24g", 0.0001, 0.25, 0.25], ["Se", "16e", 0.128, 0.128, 0.128], ["Se", "16e", 0.6251, 0.6251, 0.6251]], "starting_structure": "an ordered model of a disordered alloy, made by putting other elements into a structure from the Materials Project or the Crystallography Open Database and relaxing it with the learned potential PET-OMat"}, "defect_in_r²SCAN": {"supercell_vectors_Å": [[0.0, 11.404, 0.0], [-11.404, 0.0, 0.0], [0.0, 0.0, 11.404]], "the_16_nearest_atoms_from_the_guest_by_charge_Å": {"+4": [["Se", -1.49, 1.13, 1.56], ["Se", 1.13, -1.49, 1.56], ["Se", -1.63, -1.63, -0.96], ["Zn", -0.36, -0.36, -2.69], ["Zn", 3.12, -0.44, 0.65], ["Zn", -0.44, 3.12, 0.65], ["Zn", -0.23, -3.27, 0.36], ["Zn", -3.28, -0.22, 0.37], ["Mg", -0.18, -0.18, 3.37], ["Se", 1.27, -1.6, -3.87], ["Se", -1.61, 1.28, -3.87], ["Se", 4.11, -1.66, -1.07], ["Se", -1.66, 4.11, -1.07], ["Se", 4.12, 1.31, 1.85], ["Se", 1.31, 4.13, 1.85], ["Se", 1.3, -4.43, -1.03]], "+2": [["Zn", -0.08, -2.24, 0.53], ["Zn", 0.64, 0.94, -2.13], ["Se", -0.78, 1.85, 1.37], ["Se", 1.9, -0.35, 1.71], ["Zn", -2.99, 1.19, 0.72], ["Se", 2.12, 2.58, -1.04], ["Zn", 0.51, 0.86, 3.36], ["Zn", 3.43, 1.12, 0.42], ["Se", 1.65, -3.34, -0.85], ["Zn", 0.52, 3.79, 0.31], ["Se", 1.79, -0.44, -3.82], ["Se", -1.15, -3.61, 2.08], ["Se", -0.91, 2.2, -3.66], ["Mg", 3.17, -1.93, -2.33], ["Zn", -2.76, -2.22, -2.71], ["Se", -4.01, -0.54, 1.92]], "0": [["Zn", 1.34, 1.34, -1.36], ["Zn", 1.29, -1.51, 1.5], ["Zn", -1.5, -1.51, -1.29], ["Zn", -1.51, 1.3, 1.5], ["Se", 2.78, -0.05, 2.87], ["Se", -0.05, 2.78, 2.87], ["Se", -2.92, 2.74, 0.07], ["Se", -2.87, -0.05, -2.78], ["Se", 2.74, -2.92, 0.07], ["Se", 2.83, 2.83, 0.01], ["Se", -0.04, -2.88, -2.78], ["Se", 0.02, 2.8, -2.87], ["Se", 2.8, 0.02, -2.87], ["Se", -2.98, -0.04, 2.9], ["Se", -2.94, -2.94, 0.07], ["Se", -0.04, -2.99, 2.9]], "-1": [["Zn", 1.32, 1.32, -1.37], ["Zn", -1.49, 1.27, 1.26], ["Zn", 1.28, -1.53, 1.24], ["Zn", -1.42, -1.5, -1.32], ["Se", 2.77, -0.09, 2.8], ["Se", -0.08, 2.77, 2.82], ["Se", 2.83, 2.82, -0.02], ["Se", -2.86, -0.05, -2.82], ["Se", 0.02, 2.79, -2.92], ["Se", 2.8, 0.01, -2.92], ["Se", -0.01, -2.9, -2.84], ["Se", -2.95, 0.01, 2.83], ["Se", 0.01, -2.97, 2.82], ["Se", -2.97, 2.82, 0.02], ["Se", 2.83, -3.0, 0.01], ["Se", -2.9, -2.93, 0.03]], "-2": [["Zn", -1.32, -1.31, -1.34], ["Zn", -1.33, 1.34, 1.3], ["Zn", 1.34, -1.33, 1.3], ["Zn", 1.31, 1.32, -1.34], ["Se", 0.06, -2.9, 2.81], ["Se", -2.86, -2.85, -0.04], ["Se", -2.91, 0.07, 2.81], ["Se", 2.86, 2.87, -0.02], ["Se", 2.88, -0.01, 2.86], ["Se", -0.01, 2.88, 2.86], ["Se", 2.82, 0.05, -2.92], ["Se", 0.04, 2.83, -2.92], ["Se", -2.91, 2.85, 0.03], ["Se", 2.85, -2.91, 0.03], ["Se", -0.01, -2.87, -2.89], ["Se", -2.88, -0.01, -2.89]]}}}, "notes": {"on all the methods": ["Charges from +4 to −2 were calculated, in a supercell of 64 atoms whose images lie 11.4 Å apart. There, at one mean-value k-point, away from Γ, VASP relaxed 143 defect structures with PBEsol, and then, with r²SCAN, the best at each charge that the defect held. A relaxation stops, often at its first step in the second functional, once it is predicted to gain under 4 meV more in the first or 8 meV in the second (16 after its first step), and that gain is counted. One that runs out of steps may have up to 50 meV left. The size correction (after Kumagai and Oba) uses a static permittivity of 9.2. Of the structures in PBEsol, 60 began from random distortions on the reported site, at charges of +4, +3, +2, +1, 0, −1 and −2. Where PBEsol left other forms near the best there, the lowest few were relaxed in r²SCAN too. Last, eleven in PBEsol began from the best structure of a nearby charge. That stage found no clearly lower state that is counted. Since the first supercell's size can decide between close structures, twelve more of them, at charges of +4, +3, +2 and +1, were relaxed in r²SCAN in a larger one too. No clearly lower state came of that. Each of two sites of Se had its own search through the charges. The numbers here are for the site Se2, on which the defect costs least in r²SCAN, to within 0.05 eV, at a charge of 0.", "The levels on the other site are only for information, and are from r²SCAN's energies in the first supercell, counted from HSE06's valence-band top. On Se1 it costs 0.24 eV more in mid-gap, and has (+4/+2) at 0.44 eV; (+2/+1) at 0.53 eV; (+1/0) at 0.71 eV; (0/−1) at 1.29 eV; (−1/−2) at 2.47 eV.", "No charge more positive than +4 was calculated, though it may reach one, so a level may be missing, and the formation energy too high.", "At a charge of +4 it has moved so far that it is really an interstitial beside a vacancy.", "Only the nearest neighbours are listed, so longer bonds may be left out.", "An element's sites are numbered in the order in which the structure lists them.", "Every value leaves out spin–orbit coupling, which in r²SCAN narrows the host's gap by 0.12 eV (6%).", "The host was relaxed with its symmetry kept. On a coarser k-mesh that both codes took, VASP's gap with the supercell's PAW files differs from our DFT code's in HSE06 by −0.019 eV (−0.7%), and in DD-RSH-CAM by −0.023 eV (−0.7%).", "DD-RSH-CAM's share of exact exchange comes from the electronic permittivity in r²SCAN, and wasn't made self-consistent. Fitted to the screening in the random-phase approximation on r²SCAN's bands, its inverse range is 1.22 Å⁻¹.", "The search can still miss a lower structure. In 91 settled defects of a random sample, twelve further random starting structures at each charge that they held lowered the least energy at some Fermi level by over 0.1 eV in 11, in r²SCAN's first supercell. The median of those falls was 0.4 eV (17% of the gap), and the largest 1.9 eV. Counting unstable charges too, 27 of 424 states fell by over 0.1 eV. This record's values include no such further random structures.", "To scale any error here, 0.1 eV is 4% of this crystal's gap in HSE06. The tests and other runs of ours that the methods' notes cite mostly used earlier builds of the programs."], "on r²SCAN": ["Aligned by the mean electrostatic potential, HSE06's valence-band top lies 0.34 eV below r²SCAN's, and its conduction-band bottom 0.20 eV above r²SCAN's, whose gap is 1.95 eV with the supercell's settings. Unless it is said below, a deep level stays put while those edges move, so its depth changes by that edge's shift.", "With r²SCAN, VASP also relaxed the states that are stable or nearly so in a larger supercell, of 128 atoms whose images lie 16.1 Å apart, and corrected them likewise. That changed their energies by +0.30 eV at +4, +0.12 eV at +3, +0.13 eV at +2, +0.18 eV at +1, +0.12 eV at 0, +0.07 eV at −1, +0.01 eV at −1 with the hole trapped and +0.11 eV at −2. The results include those changes, while the structures and the relaxation that follows a capture are the first cell's. Any other charge takes the change of the nearest one that was repeated without a trapped carrier. Counting from the valence-band top, the first cell alone gave (+4/+2) at 0.38 eV; (+2/0) at 0.62 eV; (0/−1) at 1.28 eV; (−1/−2) at 1.91 eV.", "The level (+4/+2) takes more than one electron at once, but there the charge +3 lies 0.06 eV higher, so near that a negative U isn't shown. The level (+2/0) takes more than one electron at once, but there the charge +1 lies 0.06 eV higher, so near that a negative U isn't shown. The level (0/−1) isn't settled, since if the localised hole comes out too deep, it comes out too near the valence band. The crossing (0/−2) doesn't depend on that, and lies 1.59 eV above the valence-band top. At the level (−1/−2) the hole is localised on and around one Si (one with 4 Zn neighbours). Its energy is taken from the orbital that it empties, in the distorted cell with that orbital filled, since r²SCAN would spread it out, and moves with the valence-band top from r²SCAN to HSE06.", "At a charge of −2, it has 4 Zn at 2.29 Å, where Se had 4 Zn at 2.47 Å. At a charge of 0, with two unpaired electrons and 32% of the atoms' spin on one Si, it has 4 Zn at 2.34 to 2.49 Å, where Se had 4 Zn at 2.47 Å. At a charge of +2, it has 2 Zn at 2.30 to 2.42 Å and 2 Se at 2.43 to 2.58 Å, where Se had 4 Zn at 2.47 Å (of which 2 Zn are now 3.30 to 4.47 Å away), and lies 1.5 Å off the site, and one Se atom has moved 0.8 Å towards the defect's site. At a charge of +4, it has 3 Se at 2.44 to 2.50 Å and 1 Zn at 2.73 Å, where Se had 4 Zn at 2.47 Å (of which 3 Zn are now 3.21 to 5.13 Å away), and lies 2.1 Å off the site. At a charge of −1 the defect has the localised hole. 25% of its orbital is on one Si, with 28% in all on two Zn and 7% on one Se nearby. The Si's 4 bonds to Zn, of 2.29 Å, lengthen by between 0.03 and 0.16 Å.", "These energies put the crystal 8 meV per atom above its competing phases of other formulas, which is within the functional's error, so it is taken as level with them, which narrows the chemical potentials' range or fixes them.", "At a charge of +2 the defect can capture an electron from the conduction-band bottom, which frees 1.83 eV. The atoms then move, by 14.0 amu^½ Å in mass-weighted distance, and give 1.71 eV to phonons, so the emission peaks at 0.12 eV. Of that relaxation, 0.04 eV is the correction for the cell's size, mostly for the ions' polarisation beyond it. The motion and its forces are only those within the cell. By the forces that set off that motion, the phonons' mean energy is 14 meV, and so the Huang–Rhys factor is 118. That makes the band 0.37 eV wide at half its height in the cold, and 0.71 eV at 300 K. The two states' parabolas cross 0.00 eV up, which is the classical barrier to capture without light. Any error in HSE06's gap passes into these energies. This capture is at the level (+2/+1), 0.67 eV above the valence-band top and 1.83 eV below the conduction-band bottom. That isn't among the levels above, since the state at a charge of +1 misses being stable by 0.06 eV where it comes nearest. In that state, with one unpaired electron, it has 3 Zn at 2.34 to 2.44 Å, where Se had 4 Zn at 2.47 Å (of which 1 Zn is now 3.47 Å away), and lies 0.5 Å off the site. Stiff modes rule the phonons' mean energy, so the Huang–Rhys factor is a lower bound. By these energies so much of what the capture frees goes to phonons that it would hardly give light, so its peak and width are only for information. In our tests of an earlier version of this method in GaN, emission peaks were 0.15 to 0.9 eV too low, or 4 to 26% of its gap.", "That near the valence-band top, and at so high a charge, (+4/+2) may not lie in the gap at all, given the error of the correction for the cell's size.", "These numbers aren't settled, and are only for information. Counted from the valence-band top, the runs put the level (0/−1) at 1.18 eV.", "The size correction reaches 2.2 eV in the first supercell, so the energy at a charge of +4 is less sure. The level (+4/+2) lies inside r²SCAN's own valence band, and would leave the gap if it moved with that edge to HSE06's. In GaN, two holes that spread as far over their neighbours as this one still came out about 0.2 eV too deep, or 6% of its gap, in the larger supercell. HSE06 often makes so wide a gap too narrow, by a few tenths of an eV or, in the widest, by over 2 eV, so levels may lie further from one edge or both than is given, and one just inside the true gap may be missed. The edges' error also passes into the formation energies of charged states, and of those with a shallow or localised carrier.", "The chemical potentials rest on energies at 0 K in r²SCAN, by our DFT code, of the elements, the host and any competing phases, each relaxed within its symmetry and searched for lower magnetic states in small cells. Those phases were picked from lists of known and predicted crystals by earlier calculations and learned potentials' estimates, so one may have been missed. Unmeasured cells that seem to be only the host with a little of the guest weren't counted."], "on HSE06": ["Our DFT code then relaxed the perfect cell and ten of the defect's structures in HSE06, on the same lattice. The perfect cell's atoms hardly moved. The valence-band top and the gap of 2.50 eV are HSE06's by our DFT code for the crystal's own cell, whose atoms were relaxed likewise, but on a k-mesh and with its symmetry kept. That hardly changed the gap.", "At each structure's end our DFT code searched for a lower electronic state, with the net spin free. The atoms were held in that search, so it can miss a state that is lower only once they have moved. For the states that count it found none more than 0.03 eV lower.", "At a charge of +1 the defect was also relaxed from the structure and spin that it has in DD-RSH-CAM, which gave no clearly lower state that it holds tightly.", "With r²SCAN, VASP also relaxed the states that are stable or nearly so in a larger supercell, of 128 atoms whose images lie 16.1 Å apart, and corrected them likewise. That changed their energies by +0.30 eV at +4, +0.12 eV at +3, +0.13 eV at +2, +0.18 eV at +1, +0.12 eV at 0, +0.01 eV at −1 and +0.11 eV at −2. HSE06 wasn't run in that cell, and its energies at those charges are given the same changes. Any other charge takes the change of the nearest one that was repeated without a trapped carrier. Where its own hole is spread and not trapped, that state takes the change of the one without it.", "As the Fermi level rises through the gap, the defect's charge goes from +4 to +2, then 0, then −1, then −2. (+4/+2) lies 0.37 eV above the valence-band top and 2.13 eV below the conduction-band bottom. It takes more than one electron at once (negative U), and there the charge +3 lies 0.10 eV higher. (+2/0) lies 0.79 eV above the valence-band top and 1.71 eV below the conduction-band bottom. It takes more than one electron at once (negative U), and there the charge +1 lies 0.19 eV higher. (0/−1) lies 1.23 eV above the valence-band top and 1.26 eV below the conduction-band bottom. (−1/−2) lies 2.05 eV above the valence-band top and 0.44 eV below the conduction-band bottom.", "Counting from the valence-band top, the study from r²SCAN's energies, in the same gap, has (+4/+2) at 0.29 eV; (+2/0) at 0.61 eV; (0/−1) unsettled at 1.18 eV; (−1/−2) at 2.00 eV. That study's energy at a charge of −1 isn't plain r²SCAN's, whose self-interaction tends to spread a carrier. The trapped hole's energy is taken from its orbital, as calculated in the same structure without that carrier.", "At a charge of −2, it has 4 Zn at 2.31 Å, where Se had 4 Zn at 2.47 Å. At a charge of −1, with one unpaired electron and 57% of the atoms' spin on one Si and one Zn, it has 4 Zn at 2.34 to 2.48 Å, where Se had 4 Zn at 2.47 Å. At a charge of 0, with two unpaired electrons and 42% of the atoms' spin on one Si, it has 4 Zn at 2.35 to 2.53 Å, where Se had 4 Zn at 2.47 Å. At a charge of +2, it has 2 Zn at 2.32 to 2.43 Å and 2 Se at 2.41 to 2.53 Å, where Se had 4 Zn at 2.47 Å (of which 2 Zn are now 3.31 to 4.50 Å away), and lies 1.5 Å off the site, and one Se atom has moved 0.8 Å towards the defect's site. At a charge of +4, it has 3 Se at 2.41 to 2.47 Å and 1 Zn at 2.73 Å, where Se had 4 Zn at 2.47 Å (of which 3 Zn are now 3.22 to 5.13 Å away), and lies 2.1 Å off the site.", "The defect's own relaxation in HSE06 gained 0.02 eV at +4, 0.02 eV at +3, 0.02 eV at +2, 0.03 eV at +1, 0.02 eV at 0, 0.01 eV at −1 and 0.01 eV at −2. With self-interaction taken out, the study in r²SCAN traps a hole 2.00 eV from the valence-band top, at a charge of −1. Methods can differ by half an eV or more on such a carrier, even on one structure.", "At a charge of 0 the defect can capture an electron from the conduction-band bottom, which frees 1.26 eV. The atoms then move, by 3.6 amu^½ Å in mass-weighted distance, and give 0.45 eV to phonons, so the emission peaks at 0.81 eV. Of that relaxation, 0.08 eV is the correction for the cell's size, mostly for the ions' polarisation beyond it. The motion and its forces are only those within the cell. By the forces that set off that motion, the phonons' mean energy is 26 meV, and so the Huang–Rhys factor is 17. That makes the band 0.25 eV wide at half its height in the cold, and 0.37 eV at 300 K. The two states' parabolas cross 0.37 eV up, which is the classical barrier to capture without light. Any error in HSE06's gap passes into these energies. Stiff modes rule the phonons' mean energy, so the Huang–Rhys factor is a lower bound. This hybrid's light, as it's calculated here, wasn't checked against measurement.", "HSE06 often makes so wide a gap too narrow, by a few tenths of an eV or, in the widest, by over 2 eV, so levels may lie further from one edge or both than is given, and one just inside the true gap may be missed."], "on DD-RSH-CAM": ["Our DFT code then relaxed the perfect cell and nine of the defect's structures in DD-RSH-CAM, on the same lattice. The perfect cell's atoms moved by up to 0.01 Å, which gained 0.02 eV, and the defect's structures were given the same moves beforehand. The valence-band top and the gap of 3.20 eV are DD-RSH-CAM's by our DFT code for the crystal's own cell, whose atoms were relaxed likewise, but on a k-mesh and with its symmetry kept. That hardly changed the gap. DD-RSH-CAM's share of exact exchange falls from 100% at short range to 16% at long range, which is the inverse of the crystal's electronic permittivity, and is half way between at 0.4 Å.", "At each structure's end our DFT code searched for a lower electronic state, with the net spin free. The atoms were held in that search, so it can miss a state that is lower only once they have moved. For the states that count it found none more than 0.03 eV lower.", "With r²SCAN, VASP also relaxed the states that are stable or nearly so in a larger supercell, of 128 atoms whose images lie 16.1 Å apart, and corrected them likewise. That changed their energies by +0.30 eV at +4, +0.12 eV at +3, +0.13 eV at +2, +0.18 eV at +1, +0.12 eV at 0, +0.01 eV at −1 and +0.11 eV at −2. DD-RSH-CAM wasn't run in that cell, and its energies at those charges are given the same changes. Any other charge takes the change of the nearest one that was repeated without a trapped carrier. Where its own hole is spread and not trapped, that state takes the change of the one without it.", "As the Fermi level rises through the gap, the defect's charge goes from +4 to +2, then 0, then −1, then −2. (+4/+2) lies 0.73 eV above the valence-band top and 2.47 eV below the conduction-band bottom. It takes more than one electron at once, but there the charge +3 lies 0.08 eV higher, so near that a negative U isn't shown. (+2/0) lies 1.11 eV above the valence-band top and 2.09 eV below the conduction-band bottom. It takes more than one electron at once, but there the charge +1 lies 0.10 eV higher, so near that a negative U isn't shown. (0/−1) lies 1.65 eV above the valence-band top and 1.55 eV below the conduction-band bottom. (−1/−2) lies 2.51 eV above the valence-band top and 0.69 eV below the conduction-band bottom.", "Counting from the valence-band top, the study from r²SCAN's energies, in HSE06's gap of 2.5 eV, has (+4/+2) at 0.29 eV; (+2/0) at 0.61 eV; (0/−1) unsettled at 1.18 eV; (−1/−2) at 2.00 eV. That puts (+4/+2) 2.20 eV, (+2/0) 1.88 eV and (−1/−2) 0.49 eV below HSE06's conduction-band bottom. That study's energy at a charge of −1 isn't plain r²SCAN's, whose self-interaction tends to spread a carrier. The trapped hole's energy is taken from its orbital, as calculated in the same structure without that carrier.", "At a charge of −2, it has 4 Zn at 2.32 Å, where Se had 4 Zn at 2.47 Å. At a charge of −1, with one unpaired electron and 59% of the atoms' spin on one Si and one Zn, it has 4 Zn at 2.36 to 2.49 Å, where Se had 4 Zn at 2.47 Å. At a charge of 0, with two unpaired electrons and 44% of the atoms' spin on one Si, it has 4 Zn at 2.38 to 2.55 Å, where Se had 4 Zn at 2.47 Å. At a charge of +2, it has 2 Zn at 2.35 to 2.46 Å and 2 Se at 2.41 to 2.51 Å, where Se had 4 Zn at 2.47 Å (of which 2 Zn are now 3.28 to 4.46 Å away), and lies 1.5 Å off the site, and one Se atom has moved 0.8 Å towards the defect's site. At a charge of +4, it has 3 Se at 2.40 to 2.46 Å and 1 Zn at 2.74 Å, where Se had 4 Zn at 2.47 Å (of which 3 Zn are now 3.21 to 5.12 Å away), and lies 2.1 Å off the site.", "The defect's own relaxation in DD-RSH-CAM gained 0.02 eV at +4, 0.06 eV at +3, 0.05 eV at +2, 0.08 eV at +1, 0.04 eV at 0, 0.03 eV at −1 and 0.02 eV at −2. With self-interaction taken out, the study in r²SCAN traps a hole 2.00 eV from the valence-band top, at a charge of −1. Methods can differ by half an eV or more on such a carrier, even on one structure.", "At a charge of −1 the defect can capture a hole from the valence-band top, which frees 1.65 eV. The atoms then move, by 3.8 amu^½ Å in mass-weighted distance, and give 0.42 eV to phonons, so the emission peaks at 1.22 eV. Of that relaxation, 0.09 eV is the correction for the cell's size, mostly for the ions' polarisation beyond it. The motion and its forces are only those within the cell. By the forces that set off that motion, the phonons' mean energy is 25 meV, and so the Huang–Rhys factor is 17. That makes the band 0.24 eV wide at half its height in the cold, and 0.36 eV at 300 K. The two states' parabolas cross 0.88 eV up, which is the classical barrier to capture without light. Any error in DD-RSH-CAM's gap passes into these energies. Stiff modes rule the phonons' mean energy, so the Huang–Rhys factor is a lower bound. This hybrid's light, as it's calculated here, wasn't checked against measurement."]}, "run_times": ["HSE06 single point, with a search for lower states, in our DFT code, 2 runs (64 atoms): 235 to 891 s each on 8 vCPUs (AMD EPYC).", "HSE06 relaxation, with a search for lower states, in our DFT code, 11 runs (64 atoms): 91 to 1,365 s each on 8 vCPUs (AMD EPYC, Intel Xeon).", "HSE06 band edges of the host in our DFT code (16 atoms): 20 s on 16 vCPUs (AMD EPYC).", "HSE06 relaxation of the host's own cell in our DFT code (16 atoms): 105 s on 8 vCPUs (Intel Xeon).", "HSE06 band edges of the host in our DFT code (16 atoms): 64 s on 8 vCPUs (AMD EPYC).", "DD-RSH-CAM single point, with a search for lower states, in our DFT code, 2 runs (64 atoms): 280 to 930 s each on 8 vCPUs (AMD EPYC, Intel Xeon).", "DD-RSH-CAM relaxation, with a search for lower states, in our DFT code, 10 runs (64 atoms): 210 to 2,069 s each on 8 vCPUs (AMD EPYC, Intel Xeon).", "DD-RSH-CAM band edges of the host in our DFT code (16 atoms): 48 s on 16 vCPUs (AMD EPYC).", "DD-RSH-CAM relaxation of the host's own cell in our DFT code (16 atoms): 224 s on 8 vCPUs (Intel Xeon).", "DD-RSH-CAM band edges of the host in our DFT code (16 atoms): 260 s on 8 vCPUs (Intel Xeon).", "HSE06 single point of a reference in our DFT code, 2 runs (2 to 3 atoms): 7 to 17 s each on 8 vCPUs (AMD EPYC).", "r²SCAN single point, with a search for lower states, in our DFT code, 6 runs (64 atoms): 50 to 349 s each on 8 vCPUs (AMD EPYC, Intel Xeon).", "r²SCAN single point of a reference in our DFT code, 2 runs (2 to 3 atoms): 3 s each on 8 vCPUs (AMD EPYC).", "G₀W₀ of the host in our DFT code (16 atoms): 23 s on 16 vCPUs (AMD EPYC).", "G₀W₀ of a doped supercell in our DFT code, 2 runs (64 atoms): 195 to 198 s each on 16 vCPUs (Intel Xeon)."]}